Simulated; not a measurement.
{"formula": "BiNiO3", "space_group": "P-1", "property": "electronic permittivity and Born charges", "method": {"name": "HSE06 perturbation theory, with the ions held, on the structure from r²SCAN+U (U = 2.4 eV on Ni), in its magnetic order", "program": "dft", "known_error": "In our tests of HSE06 on 15 magnetic insulators, beside four in which it gave no value or didn't finish, the electronic permittivity was typically 6% from the measured one, and no crystal's mean error was much over 10%, except in two compounds of Eu, whose values were 20 and 51% too high."}, "notes": ["The structure's stability wasn't tested in HSE06.", "The values leave out spin–orbit coupling.", "The remaining notes are on the crystal's structure and ground state.", "The measured crystal that matches it was made under high pressure, and may be only metastable at normal pressure.", "In our tests on oxides of divalent Mn or Ni, the gap in r²SCAN with a U was mostly too narrow, by up to 1.8 eV.", "r²SCAN+U can choose the wrong magnetic order, or give one to a crystal that really has none."], "caution": "Some of these results are doubtful; see the notes after them.", "structure": {"cell": {"a": 5.403, "b": 5.666, "c": 7.735, "alpha": 87.88, "beta": 90.05, "gamma": 88.28}, "sites": [["Bi", "2i", 0.0087, 0.445, 0.2311], ["Bi", "2i", 0.4891, 0.9406, 0.2774], ["Ni", "1a", 0, 0, 0], ["Ni", "1b", 0, 0, 0.5], ["Ni", "1e", 0.5, 0.5, 0], ["Ni", "1h", 0.5, 0.5, 0.5], ["O", "2i", 0.1434, 0.965, 0.7494], ["O", "2i", 0.1658, 0.6719, 0.0306], ["O", "2i", 0.2152, 0.7302, 0.4128], ["O", "2i", 0.3169, 0.1658, 0.086], ["O", "2i", 0.3281, 0.1874, 0.4566], ["O", "2i", 0.3933, 0.422, 0.7589]], "relaxed_in": "r²SCAN+U (U = 2.4 eV on Ni)", "starting_structure": "a measured one from the Crystallography Open Database"}, "values": {"electronic_permittivity": null, "refractive_index": null, "principal_refractive_indices": null, "birefringence": null, "reflectance_below_the_gap": null, "electronic_polarisability_Å3_per_formula_unit": null, "electronic_permittivity_tensor": null, "born_charges_e": null}, "ground_state": {"method": "r²SCAN+U", "program": "dft", "energy_above_hull_meV_per_atom": 26, "magnetic_order": "ferrimagnetic"}, "notes_on_the_results": {"notes": ["The numbers that follow are only as calculated, and are too unsure to count as results. The response to a field didn't converge with the k-points of our usual mesh, and a run on a finer one gave no result.", "Electronic permittivity ε∞, with the ions held: principal values of 6.07, 6.84 and 6.94, with a mean of 6.62. Well below the gap and above the vibrations, the mean gives a refractive index of 2.572, and the birefringence is 0.170.", "Born charges in e, as means over directions, with their range over an element's sites: Bi +4.85 to +5.03, Ni +1.84 to +2.14, O −2.52 to −2.12.", "Where the gap without exact exchange is narrow or closed, as it is here, HSE06's electronic permittivity can be far off.", "The remaining notes are on the crystal's structure and ground state.", "Its opposed Ni moments are equal, as in an antiferromagnet, and it counts as ferrimagnetic only because no symmetry relates their sites."]}, "run_times": {"this_property": ["HSE06 single point (20 atoms, 36 k-points, spin-polarised): 5.5 min on 16 vCPUs (AMD EPYC).", "HSE06 DFPT permittivity and Born charges with their ground state (20 atoms, 36 k-points, spin-polarised): 58 min on 32 vCPUs (Intel Xeon).", "PBEsol+U single point (20 atoms, 36 k-points, spin-polarised): 22 s on 4 vCPUs (AMD EPYC).", "PBEsol+U single point (20 atoms, 168 k-points, spin-polarised): 44 s on 16 vCPUs (AMD EPYC).", "PBEsol+U single point with band energies, 3 runs (20 atoms, 168 k-points, spin-polarised): from 49 s (bands at 30 k-points) to 70 s (bands at 277 k-points) on 16 vCPUs (AMD EPYC), summing to 2.9 min.", "HSE06 DFPT permittivity and Born charges with their ground state, unfinished (20 atoms, 140 k-points, spin-polarised): 19 h on 32 vCPUs (AMD EPYC).", "Together these used 649 vCPU-hours."]}}